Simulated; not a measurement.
{"step": "AlH(CH3)2* → Al(CH3)2* + H*", "covered_by": "Al*, 23 in the cell, or 15.7 a nm²", "face": "θ-CuAl₂(001)", "about": "Part of a network of reactions for the thermal atomic layer deposition of CuAl2 on itself. The slab was cut from the crystal at rev-vdW-DF2's lattice (a = 6.044, c = 4.870 Å), and is 7.1 Å thick, with its lowest 55% of atoms held and Al outermost. In rev-vdW-DF2 it had the lowest surface energy of 29 endings of 9 low-index faces that aren't polar, each in its smallest cell, at chemical potentials midway between those of the film's equilibria with its two neighbouring solids. In rev-vdW-DF2's tests of this slab with Cl, CO and an adatom, a finer k-mesh than the energies' moved an energy of adsorption by up to 0.07 eV (5.8%), a wider cell (where the site was the same) by 0.02 eV (1.8%), and more held layers by 0.10 eV (8.0%), where the percentages are of those energies' mean size. The film is taken to be this form of the crystal, though it may grow in another, or be amorphous.", "method": "Plane-wave PAW DFT in our DFT code. rev-vdW-DF2 made the structures and vibrations, from starts that learned potentials proposed, and r²SCAN+rVV10, optB88-vdW and RPBE are single points on those structures. optB88-vdW is close kin to rev-vdW-DF2, so their agreement shows little. RPBE has no dispersion, so it binds large fragments too weakly, to the slab and to each other. A star marks what is adsorbed. Energies are electronic, with no zero-point energy unless they say so. PET-MAD ran with D3 dispersion. The slab is Al64Cu24, with its lowest 48 atoms held, in a cell of 1.46 nm² by 27.5 Å, with a dipole correction. Its k-mesh is 3×3 for structures and 3×3 for energies, which are extrapolated from a Gaussian smearing of 0.2 eV. Each energy had a search for lower electronic states. rev-vdW-DF2's also tested for a magnet, and the other methods have spin only where it found one. In a bond or a structure the slab's atoms are marked (s) and the layer's (l), and z is from the slab's highest atom under the layer alone. Atoms count as bonded within 1.22 times the sum of their covalent radii plus 0.1 Å, and hollows of different stacking aren't told apart. Wavenumbers are with the slab held still, so by the reduced mass the stretch of a bond to one of its atoms is too low, by up to about half where that atom is much the lighter. The layer is held still too, so the stretch of a heavy atom's bond to one of its light atoms can be several times too low. The layer serves as the surface. Its atoms stay near their places in the lowest arrangement found in which all touch the slab, and none of the slab's moves by over about 1.8 Å. Each energy is taken against that layer alone. Whatever the equation names is added to the whole layer. Whether such a layer would form, or last at a process's temperature, isn't tested here. Each reactant and product is at its lowest found, in a cell of its own with the whole layer.", "the_layer_alone_in_rev-vdW-DF2": {"copies_by_their_bonds": {"Al to 4 Al and 1 Cu": 7, "Al to 1 Al": 6, "Al to 2 Al": 5, "Al to 3 Al": 3, "no bond to the slab": 2}, "contacts_of_bonding_length_between_copies": {"Al–Al": 59}}, "search": "The learned potential PET-MAD began 18 scans and 40 guesses with the bonds half made, and refined the lowest. DFT tried 3 of its lowest paths, and a lower one may exist. Moves between sites are taken to be faster than the step.", "known_errors": ["Against 15 barriers of small molecules on Ru, Rh, Ir and NiAl, derived from measurements (three are those of functionals that match molecular beams, one of them RPBE), the mean absolute error was 0.41 eV (46% of the mean size) in rev-vdW-DF2, 0.50 (55%) in r²SCAN+rVV10, 0.35 (39%) in optB88-vdW and 0.16 (18%) in RPBE. On average rev-vdW-DF2 put the 7 from the gas 0.56 eV (77%) too low, the 5 splittings on the surface 0.29 eV (31%) too low and the 3 recombinations 0.28 eV (22%) too high. In rev-vdW-DF2, 29 differences between them of over 0.2 eV (0.87 on average) were 58% off, and 86% had the right sign. So rev-vdW-DF2 missed our pass mark (0.2 eV and 25%, with differences under 50% off and 85% right in sign). RPBE met it. Trends between faces are barely tested. No measured case had a halogen, a precursor or a large ligand, or was on Mo or a silicide.", "In all 26 whole reactions that were checked against tabulated enthalpies (of metal halides, carbonyls and RuO₄), all four methods put the way from the gaseous precursor to the film too far uphill, by a mean 1.6 to 1.9 eV a molecule (47% to 57% of the mean size). Their spread doesn't show this error, and how it's shared among the steps is unknown.", "That check is of clean faces. Among spectators only two values were checked, water's binding among O on Ru and CO's barrier to burning among O on Rh (with 0.44 of a layer, against the measured 0.5), and the mean absolute error was 0.18 eV (20% of the mean size) in rev-vdW-DF2, 0.33 (37%) in r²SCAN+rVV10, 0.18 (21%) in optB88-vdW and 0.27 (30%) in RPBE. These are too few for a pass.", "A lower arrangement may exist. A fragment that is no step's reactant has seldom had such a start.", "Of 161 random states and tops on covered faces, a search twice as long from another seed found one lower by over 0.1 eV for 29 (18%), by 1.12 eV at most, and only a higher one for 25. It found one for 1 of the 2 that had none.", "In 14 random cases with no spin in the narrower cells, VASP's r²SCAN+rVV10 gave the saddles' heights over their two ends within 0.008 eV of this program's on average (1.0% of their mean size), and 0.04 eV at worst."], "outcome": "The top is a saddle that was converged on DFT's forces, with a negative curvature along its mode. DFT relaxations from its two sides gave the structures before and after it. Those could stop at 0.05 eV/Å, so either may be a shelf and no true minimum.", "top_above_the_reactants_eV": {"covered": {"rev-vdW-DF2": 0.34, "r²SCAN+rVV10": 0.36, "optB88-vdW": 0.37, "RPBE": 0.21, "range": "0.16 eV, 50% of their mean size (0.03 eV without RPBE)"}, "clean": {"rev-vdW-DF2": 0.45, "r²SCAN+rVV10": 0.61, "optB88-vdW": 0.43, "RPBE": 0.4}}, "top_above_the_free_molecule_eV": {"covered": {"rev-vdW-DF2": -1.05, "r²SCAN+rVV10": -1.25, "optB88-vdW": -1.05, "RPBE": -0.49, "range": "0.76 eV, 79% of their mean size (0.20 eV without RPBE)", "signs": "agree"}, "clean": {"rev-vdW-DF2": -1.08, "r²SCAN+rVV10": -1.1, "optB88-vdW": -1.13, "RPBE": -0.57}}, "top_above_the_products_eV": {"covered": {"rev-vdW-DF2": 0.16, "r²SCAN+rVV10": 0.14, "optB88-vdW": 0.18, "RPBE": 0.18, "range": "0.04 eV, 24% of their mean size (0.04 eV without RPBE)"}, "clean": {"rev-vdW-DF2": 0.02, "r²SCAN+rVV10": 0.18, "optB88-vdW": -0.04, "RPBE": -0.1}}, "reaction_energy_eV": {"covered": {"rev-vdW-DF2": 0.18, "r²SCAN+rVV10": 0.22, "optB88-vdW": 0.19, "RPBE": 0.03, "range": "0.19 eV, 123% of their mean size (0.04 eV without RPBE)", "signs": "too near zero to tell"}, "clean": {"rev-vdW-DF2": 0.43, "r²SCAN+rVV10": 0.43, "optB88-vdW": 0.48, "RPBE": 0.51}}, "rise_of_the_top_from_the_clean_face_eV": {"rev-vdW-DF2": 0.04, "r²SCAN+rVV10": -0.15, "optB88-vdW": 0.08, "RPBE": 0.08, "range": "0.23 eV, of values near zero (0.23 eV without RPBE)", "signs": "differ"}, "rates": {"about": "By transition-state theory, at kT/h over the highest in free energy of the top and the two sides, with no tunnelling, diffusion or count of equivalent paths. Where two fragments meet, a constant is per site, and is to be multiplied by both coverages. The adsorbate's atoms vibrate harmonically on a rigid slab, with imaginary modes and those under 50 cm⁻¹ raised to that, which understates the entropy of what is loosely bound. They leave out the layer's own vibrations and the entropy of its arrangements.", "°C": [200, 300, 400], "forward": {"rev-vdW-DF2_zero_point_change_to_the_top_eV": -0.05, "rev-vdW-DF2_prefactor_over_the_top_at_300_°C_per_s": "6.6e+12", "log10_rate_constant_per_s": {"rev-vdW-DF2": [9.7, 10.3, 10.7], "r²SCAN+rVV10": [9.4, 10.1, 10.5], "optB88-vdW": [9.4, 10.0, 10.5], "RPBE": [11.0, 11.4, 11.6], "range": [1.6, 1.4, 1.1], "range_without_RPBE": [0.3, 0.3, 0.2]}}, "backward": {"rev-vdW-DF2_zero_point_change_to_the_top_eV": -0.01, "rev-vdW-DF2_prefactor_over_the_top_at_300_°C_per_s": "2.2e+12", "log10_rate_constant_per_s": {"rev-vdW-DF2": [10.7, 11.0, 11.2], "r²SCAN+rVV10": [11.0, 11.2, 11.4], "optB88-vdW": [10.5, 10.8, 11.1], "RPBE": [10.4, 10.8, 11.0], "range": [0.6, 0.4, 0.4], "range_without_RPBE": [0.5, 0.4, 0.3]}}, "from_the_gas": {"about": "Of an ideal gas that is trapped at every collision, and then either leaves or takes this step, on 15 sites a nm².", "collisions_per_site_and_s_at_10_Pa": [11000.0, 9600.0, 8900.0], "log10_chance_per_collision": {"rev-vdW-DF2": [0.0, 0.0, 0.0], "r²SCAN+rVV10": [0.0, 0.0, 0.0], "optB88-vdW": [0.0, 0.0, 0.0], "RPBE": [-0.1, -0.4, -0.7], "range": [0.1, 0.4, 0.7], "range_without_RPBE": [0.0, 0.0, 0.0]}}}, "in_rev-vdW-DF2": {"apart": {"AlH(CH3)2*": "Al to 2 Al; H to 1 Al", "Al(CH3)2*": "Al to 3 Al", "H*": "H to 1 Al"}, "along_the_path": {"before": {"eV_against_the_top_on_the_structures_mesh": -0.24, "parting_Al1–H10_Å": 1.8, "bonded": "Al to 2 Al; H to 1 Al"}, "top": {"eV_against_the_top_on_the_structures_mesh": 0.0, "parting_Al1–H10_Å": 2.86, "bonded": "Al to 2 Al; H to 1 Al"}, "after": {"eV_against_the_top_on_the_structures_mesh": -0.01, "parting_Al1–H10_Å": 3.34, "bonded": "Al to 2 Al; H to 1 Al"}}, "at_the_top": {"bonds_to_the_slab_Å": {"Al1–Al(l)": [2.67, 2.91], "H10–Al(l)": [1.62]}, "own_bonds_Å": {"Al1–C2": 1.98, "Al1–C6": 1.98}, "bader_charge_e": -0.43, "bader_charges_e": {"Al1": 1.74, "C2": -0.72, "C6": -0.71}, "work_function_eV": {"the_layer_alone": 4.32, "with_it": 4.43}, "wavenumbers_cm-1": "68i 49 70 89 93 95 118 136 209 299 418 542 581 587 632 653 698 1159 1165 1387 1390 1395 1399 1701 2912 2921 2984 2987 2995 3004", "structure_Å": "Al1 0.00 0.00 4.87; C2 -0.18 -1.88 5.45; H3 0.21 -2.62 4.72; H4 0.37 -2.02 6.39; H5 -1.24 -2.13 5.64; C6 -0.01 1.46 6.20; H7 -1.04 1.79 6.40; H8 0.57 2.35 5.88; H9 0.42 1.10 7.14; H10 -2.83 0.35 4.68; Al(l) -0.13 0.73 2.30; Al(l) 2.40 0.28 3.25; Al(l) -2.89 0.07 3.09"}}, "notes": ["Where a top lies below the reactants or the products, the barrier is only the rise to the higher of those."], "notes_on_the_results": {"doubts": ["The top moves an atom of the slab or the layer by 0.9 Å, so it doesn't simply lie on the face as that was cut."]}, "run_times": ["a search for a fragment's layers with the learned potential PET-MAD (116 atoms): 3,541 s on 16 vCPUs (AMD EPYC).", "anneals by molecular dynamics, and relaxations with a learned potential, and not DFT (111 atoms): 121 s on one shared H100.", "relaxations with a learned potential, and not DFT (111 atoms): 2 s on one shared H100.", "rev-vdW-DF2 relaxation of a slab in our DFT code, 8 runs (111 atoms): 81 to 286 s each on 16 vCPUs (AMD EPYC).", "rev-vdW-DF2 single point on a slab in our DFT code, with a search for lower electronic states, 4 runs (111 to 121 atoms): 62 to 667 s each on 16 vCPUs (AMD EPYC, Intel Xeon).", "a search for a fragment's poses with the learned potential PET-MAD (121 atoms): 1,161 s on 16 vCPUs (AMD EPYC).", "a search for a step's saddles with the learned potential PET-MAD (121 atoms): 1,555 s on 16 vCPUs (Intel Xeon).", "rev-vdW-DF2 search for a saddle and its ends in our DFT code, with the learned potential PET-MAD choosing the steps (121 atoms): 1,634 s on 16 vCPUs (AMD EPYC).", "r²SCAN+rVV10 single point on a slab in our DFT code, with a search for lower electronic states, 2 runs (111 to 121 atoms): 134 to 183 s each on 16 vCPUs (AMD EPYC).", "optB88-vdW single point on a slab in our DFT code, with a search for lower electronic states, 2 runs (111 to 121 atoms): 56 to 197 s each on 16 vCPUs (AMD EPYC, Intel Xeon).", "RPBE single point on a slab in our DFT code, with a search for lower electronic states, 2 runs (111 to 121 atoms): 63 to 95 s each on 16 vCPUs (Intel Xeon).", "rev-vdW-DF2 force constants of an adsorbate by finite differences in our DFT code, 2 runs (121 atoms): 1,363 to 3,722 s each on 16 vCPUs (Intel Xeon)."]}